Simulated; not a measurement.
{"material": "amorphous SiO₂/largely crystalline HfO₂ with an oxide layer of 75% Al and 25% Ag", "family": "dipole layers between amorphous silica and largely crystalline hafnia", "design": {"dopant": "Al", "codopant": "Ag", "share": 25}, "added_cations_1e14_per_cm2": {"Ag": 1.81, "Al": 5.44}, "method": "Learned potentials made this structure. NEP89 quenched the two films, and PET-MAD relaxed them, and then, with every mass set to 25 u, melted the middle of the stack at 5000 K, held it at 3200 K for 4.5 ps, cooled it to 1400 K in 9 ps and then to 100 K, and relaxed it. r²SCAN at 500 eV (PAW, Γ point, dipole correction) then relaxed it for up to 12 steps, towards 0.12 eV/Å. Atoms tagged 0 stayed where the potentials put them, and those tagged 2 moved as one body. The undoped stacks' and crystalline oxides' values were calculated beforehand in the DFT code, with the same PAW files. A threshold shift is the vacuum step of a blank, which is the same stack with a layer of HfO₂, less this stack's.", "check_against_measurements": "This method missed its check: for six elements, differences between mean shifts were 0.32 V off, where 0.25 was allowed and predicting no change gives 0.44. That supports a large change's direction, and not its size. The other quantities are unchecked. No measured shift was compared for Ag. Measured with Al alone, in other stacks: +40 mV for each 10¹⁴/cm² (Suarez-Segovia et al., IEEE Electron Device Letters), and +0.12 V for 0.56 nm of its oxide (Zheng et al., IEEE Transactions on Electron Devices, 2022).", "limits": "There is no silicon channel, gate metal or fixed charge, and the layer was put at the interface by hand. The potentials have no explicit long-range electrostatics. PET-MAD's energies favour large dipoles more than r²SCAN's do, so it probably exaggerates differences between layers. The slab's free faces can set its gap. The melt's height is fixed by an assumed volume for each oxide, which the added thickness mostly repeats.", "note": "This is one small glass. Its step scatters from glass to glass by 0.6 to 1.2 V, depending on the layer, so only the mean of many is a prediction. A state's shares are as the DFT code divides it among the atoms, and another division would give other shares.", "zero_of_the_shifts": "The blank only adds HfO₂ to HfO₂, which should shift nothing, yet its vacuum step lies 0.26 ± 0.05 V from that of the stack with no layer, for an unknown cause. So the zero of these shifts is unsure by about that much, and those from the blank were mostly more negative than the measured ones.", "threshold_shift_of_all_cells_V": {"mean": -0.353, "standard_error": 0.078, "cells": 125, "mean_from_the_stack_with_no_layer": -0.095}, "r2SCAN": {"vacuum_step_hafnia_less_silica_eV": -0.773, "slab_gap_eV": 3.774, "highest_filled_state_shares": {"O": 0.48, "Si": 0.0, "Hf": 0.04, "Ag": 0.48, "Al": 0.0}, "lowest_empty_state_shares": {"O": 0.49, "Si": 0.06, "Hf": 0.05, "Ag": 0.39, "Al": 0.01}, "threshold_shift_V": -0.835, "largest_force_left_eV_per_angstrom": 0.624, "dopants": {"Ag": {"effective_coordination_number": 3.38, "oxygen_bond_angstrom": 2.401, "share_of_its_oxygens_on_Si": 0.62, "share_of_its_oxygens_on_Hf": 0.75}, "Al": {"effective_coordination_number": 4.39, "oxygen_bond_angstrom": 1.812, "share_of_its_oxygens_on_Si": 0.19, "share_of_its_oxygens_on_Hf": 0.86}}, "Si_O_Si_bridges": 44, "oxygens_on_one_Si": 8, "O_O_bonds": 0}, "structure_from_the_learned_potentials": {"cell_angstrom": [10.5, 10.5, 28.0], "elements": "O O O Si O Si O Si O O O Si Si O Si O Si O O Si O O O Si Si O O O Si Si O Si O Si O Si O Si O Si O O Si O Si O O O O Si O O O O O O O O O O Si O Si O Si O O O O O Si O Hf Hf O Hf O O O O O O Hf O Hf Hf O Hf O Hf O O O O O Hf Hf Hf O O Hf O Hf O O O O Hf Hf O O O Hf O O O Hf O O Hf O O O Hf O O O O O O Hf O Hf O O O Hf O O Hf O O Hf O Ag O Al O Al O Al Ag O O O Al O O O Al O Al", "tags": "111010011010001111101001000000111001010101100100101101010011110010001110222112122122121111221112111212121121212122121122212221212111212212121221111111111111111111", "positions_angstrom": [[2.782, 5.643, 9.77], [4.397, 6.222, 11.736], [4.492, 0.504, 9.663], [3.048, 6.274, 8.296], [5.486, 5.633, 9.5], [3.704, 4.766, 5.831], [3.866, 1.414, 7.341], [4.666, 0.461, 11.28], [2.072, 9.406, 9.915], [5.513, 8.206, 5.216], [8.322, 6.284, 12.071], [8.765, 9.824, 6.149], [5.03, 0.634, 8.158], [2.208, 0.648, 5.392], [2.173, 9.316, 11.566], [5.886, 9.97, 11.527], [5.642, 7.12, 8.843], [8.388, 9.032, 11.414], [8.944, 1.837, 9.498], [8.962, 6.721, 6.34], [7.182, 5.787, 14.324], [8.94, 5.704, 7.62], [10.147, 10.12, 5.304], [3.478, 6.702, 12.984], [7.987, 1.631, 8.135], [7.657, 6.452, 5.369], [0.04, 3.918, 8.777], [5.44, 9.821, 7.266], [5.764, 9.775, 5.659], [8.961, 4.293, 8.416], [0.637, 9.431, 12.098], [6.808, 8.691, 11.323], [1.067, 1.365, 8.913], [3.611, 1.467, 5.741], [2.461, 5.691, 5.228], [7.652, 7.06, 13.394], [8.666, 0.412, 7.338], [8.112, 4.754, 11.505], [1.766, 6.825, 7.474], [0.983, 10.231, 8.98], [6.324, 6.992, 7.413], [8.262, 4.618, 9.877], [4.238, 5.285, 10.467], [6.371, 1.542, 8.208], [6.106, 6.777, 5.808], [9.398, 0.762, 12.281], [8.414, 3.063, 7.486], [5.112, 5.533, 5.405], [3.234, 0.016, 11.93], [1.471, 6.856, 5.866], [6.441, 8.068, 9.86], [10.095, 9.952, 9.796], [4.819, 0.511, 5.064], [2.284, 5.59, 13.269], [8.879, 8.308, 6.745], [4.251, 3.744, 10.879], [3.632, 4.993, 7.451], [3.628, 3.132, 5.418], [2.771, 8.04, 12.369], [0.507, 2.605, 11.11], [9.726, 9.94, 11.398], [6.434, 7.797, 12.613], [1.202, 9.896, 5.811], [1.726, 8.403, 5.331], [5.231, 3.364, 12.139], [1.096, 9.805, 7.415], [4.09, 7.516, 8.494], [7.354, 10.024, 5.332], [9.267, 4.012, 12.342], [6.687, 4.048, 11.908], [0.025, 2.424, 9.584], [10.402, 6.494, 5.598], [4.071, 9.273, 22.502], [9.327, 9.268, 22.514], [5.217, 0.52, 22.936], [3.202, 9.325, 18.641], [1.609, 3.954, 19.234], [0.291, 2.268, 21.117], [2.24, 9.93, 16.972], [5.543, 5.772, 21.117], [5.213, 4.023, 22.931], [4.127, 7.269, 18.572], [4.067, 5.769, 22.501], [8.073, 2.268, 20.931], [2.483, 4.086, 14.622], [1.408, 0.52, 21.399], [9.404, 4.046, 19.036], [10.17, 2.402, 13.024], [0.856, 4.363, 15.562], [8.04, 5.615, 18.66], [0.294, 9.27, 21.119], [8.068, 5.772, 20.93], [9.443, 0.452, 18.946], [9.681, 2.218, 17.183], [4.44, 6.671, 14.264], [1.403, 7.519, 21.395], [5.598, 3.873, 17.39], [3.036, 2.22, 18.752], [6.911, 7.595, 19.323], [2.777, 0.525, 22.875], [0.444, 0.443, 17.496], [10.47, 7.514, 22.929], [2.85, 5.749, 18.849], [5.213, 7.52, 22.932], [4.563, 2.102, 17.222], [7.185, 2.272, 17.263], [8.031, 0.52, 22.892], [5.814, 0.526, 17.524], [4.068, 2.269, 22.504], [4.215, 0.508, 19.038], [2.816, 5.766, 20.912], [10.332, 8.962, 17.687], [1.404, 4.018, 21.397], [2.822, 9.281, 20.914], [9.513, 0.121, 15.796], [5.548, 9.273, 21.122], [8.405, 2.256, 18.889], [6.378, 3.95, 15.541], [2.774, 4.021, 22.87], [9.325, 2.266, 22.514], [0.288, 5.767, 21.114], [9.396, 7.11, 18.975], [8.028, 7.52, 22.887], [6.659, 4.02, 21.413], [10.47, 4.017, 22.932], [7.027, 0.32, 15.717], [2.821, 2.268, 20.913], [1.679, 2.279, 17.26], [2.774, 7.522, 22.864], [6.951, 0.453, 19.187], [8.546, 9.057, 18.86], [6.832, 3.937, 19.197], [9.322, 5.766, 22.513], [5.01, 9.185, 17.43], [8.027, 4.019, 22.887], [8.077, 9.278, 20.931], [0.328, 3.976, 17.456], [10.474, 0.517, 22.934], [1.737, 7.7, 19.301], [6.663, 0.521, 21.416], [7.579, 8.683, 17.144], [5.547, 2.27, 21.123], [6.658, 7.521, 21.414], [1.205, 5.943, 17.606], [1.189, 4.747, 11.448], [8.858, 4.992, 16.765], [8.049, 4.442, 15.28], [1.565, 2.39, 13.833], [0.42, 7.404, 18.177], [5.18, 1.767, 12.07], [5.802, 7.621, 17.907], [2.246, 0.676, 15.089], [4.064, 4.138, 18.742], [4.6, 3.938, 13.51], [8.36, 8.16, 14.348], [8.168, 9.396, 15.599], [8.772, 2.848, 14.691], [3.97, 4.611, 15.954], [6.3, 5.933, 17.46], [8.386, 1.584, 15.922], [1.653, 0.522, 19.252], [5.3, 5.146, 14.711]]}, "structure_after_r2SCAN": {"cell_angstrom": [10.5, 10.5, 28.0], "elements": "O O O Si O Si O Si O O O Si Si O Si O Si O O Si O O O Si Si O O O Si Si O Si O Si O Si O Si O Si O O Si O Si O O O O Si O O O O O O O O O O Si O Si O Si O O O O O Si O Hf Hf O Hf O O O O O O Hf O Hf Hf O Hf O Hf O O O O O Hf Hf Hf O O Hf O Hf O O O O Hf Hf O O O Hf O O O Hf O O Hf O O O Hf O O O O O O Hf O Hf O O O Hf O O Hf O O Hf O Ag O Al O Al O Al Ag O O O Al O O O Al O Al", "tags": "111010011010001111101001000000111001010101100100101101010011110010001110222112122122121111221112111212121121212122121122212221212111212212121221111111111111111111", "positions_angstrom": [[2.745, 5.65, 9.759], [4.359, 5.97, 11.79], [4.454, 0.401, 9.634], [3.048, 6.274, 8.296], [5.436, 5.593, 9.495], [3.704, 4.766, 5.831], [3.866, 1.414, 7.341], [4.63, 0.263, 11.245], [2.03, 9.251, 9.853], [5.513, 8.206, 5.216], [7.871, 6.054, 11.728], [8.765, 9.824, 6.149], [5.03, 0.634, 8.158], [2.208, 0.648, 5.392], [2.133, 9.03, 11.486], [6.024, 10.006, 11.436], [5.628, 7.079, 8.844], [8.402, 8.855, 11.445], [8.947, 1.789, 9.488], [8.962, 6.721, 6.34], [6.778, 5.351, 13.973], [8.94, 5.704, 7.62], [10.147, 10.12, 5.304], [3.299, 6.394, 12.958], [7.987, 1.631, 8.135], [7.657, 6.452, 5.369], [0.04, 3.918, 8.777], [5.44, 9.821, 7.266], [5.764, 9.775, 5.659], [8.961, 4.293, 8.416], [0.612, 9.19, 12.029], [6.809, 8.623, 11.322], [1.053, 1.295, 9.054], [3.611, 1.467, 5.741], [2.461, 5.691, 5.228], [7.35, 6.65, 13.155], [8.666, 0.412, 7.338], [7.889, 4.463, 11.405], [1.766, 6.825, 7.474], [0.951, 10.157, 8.989], [6.324, 6.992, 7.413], [8.167, 4.408, 9.814], [4.176, 5.176, 10.428], [6.371, 1.542, 8.208], [6.106, 6.777, 5.808], [9.5, 0.644, 12.144], [8.414, 3.063, 7.486], [5.112, 5.533, 5.405], [3.295, -0.4, 11.897], [1.471, 6.856, 5.866], [6.431, 8.014, 9.859], [10.05, 9.798, 9.737], [4.819, 0.511, 5.064], [2.064, 5.303, 13.111], [8.879, 8.308, 6.745], [4.135, 3.602, 10.699], [3.632, 4.993, 7.451], [3.628, 3.132, 5.418], [2.616, 7.699, 12.26], [0.377, 2.792, 11.106], [9.729, 9.777, 11.349], [6.286, 7.78, 12.61], [1.202, 9.896, 5.811], [1.726, 8.403, 5.331], [4.992, 3.172, 12.027], [1.096, 9.805, 7.415], [4.09, 7.516, 8.494], [7.354, 10.024, 5.332], [9.006, 3.951, 12.458], [6.513, 3.666, 11.754], [-0.001, 2.417, 9.6], [10.402, 6.494, 5.598], [3.674, 8.429, 21.776], [8.93, 8.424, 21.788], [4.82, -0.324, 22.21], [2.79, 8.499, 17.953], [1.215, 3.17, 18.489], [-0.106, 1.424, 20.391], [1.877, 9.16, 16.268], [5.146, 4.928, 20.39], [4.816, 3.179, 22.205], [3.751, 6.457, 18.008], [3.67, 4.926, 21.775], [7.676, 1.424, 20.205], [2.304, 3.638, 14.234], [1.012, -0.324, 20.673], [9.019, 3.27, 18.352], [10.165, 2.321, 12.969], [0.334, 3.454, 14.733], [7.664, 4.853, 17.95], [-0.103, 8.426, 20.392], [7.672, 4.928, 20.204], [9.105, -0.35, 18.243], [9.312, 1.47, 16.538], [4.145, 6.38, 14.321], [1.006, 6.675, 20.669], [5.213, 2.943, 16.815], [2.663, 1.357, 18.06], [6.548, 6.726, 18.58], [2.38, -0.319, 22.148], [0.095, -0.346, 16.753], [10.074, 6.67, 22.203], [2.544, 4.857, 18.052], [4.816, 6.676, 22.206], [4.196, 1.242, 16.492], [6.804, 1.433, 16.619], [7.634, -0.324, 22.166], [5.484, -0.375, 16.83], [3.671, 1.426, 21.777], [3.853, -0.33, 18.323], [2.419, 4.923, 20.186], [9.971, 8.158, 16.941], [1.008, 3.174, 20.67], [2.425, 8.437, 20.188], [9.186, -0.513, 15.15], [5.152, 8.429, 20.396], [8.056, 1.439, 18.206], [6.036, 3.32, 15.033], [2.377, 3.177, 22.144], [8.928, 1.422, 21.787], [-0.109, 4.923, 20.387], [9.054, 6.299, 18.225], [7.631, 6.677, 22.161], [6.262, 3.177, 20.687], [10.073, 3.173, 22.205], [6.674, -0.397, 14.97], [2.424, 1.424, 20.187], [1.313, 1.509, 16.549], [2.377, 6.678, 22.138], [6.579, -0.342, 18.516], [8.239, 8.268, 18.2], [6.464, 3.177, 18.479], [8.926, 4.922, 21.786], [4.571, 8.342, 16.735], [7.63, 3.175, 22.161], [7.68, 8.434, 20.205], [-0.089, 3.201, 16.78], [10.078, -0.327, 22.208], [1.339, 6.828, 18.549], [6.266, -0.323, 20.69], [7.148, 8.189, 16.568], [5.15, 1.426, 20.397], [6.261, 6.677, 20.688], [0.883, 5.123, 16.768], [0.706, 5.096, 11.246], [8.526, 4.318, 16.122], [7.688, 3.825, 14.625], [1.764, 1.965, 13.317], [0.066, 6.574, 17.377], [4.863, 1.592, 12.097], [5.337, 6.828, 17.266], [2.229, 0.095, 14.493], [3.733, 3.187, 18.254], [4.301, 3.808, 13.342], [8.396, 7.421, 14.098], [7.896, 8.773, 15.056], [8.355, 2.22, 14.172], [3.552, 4.078, 15.817], [5.838, 5.258, 16.585], [7.979, 0.884, 15.241], [1.284, -0.314, 18.543], [5.091, 4.902, 14.76]]}, "run_times": ["melt and quench of 2 cells with the learned potential PET-MAD, 64 runs (162 atoms): 2,179 to 6,500 s each on 4 vCPUs (AMD EPYC, Intel Xeon).", "r²SCAN relaxation, 127 runs (162 atoms): 92 to 948 s each on 16 vCPUs (AMD EPYC, Intel Xeon).", "HSE06 single point, 4 runs (162 atoms): 328 to 1,134 s each on 16 vCPUs (AMD EPYC, Intel Xeon)."]}